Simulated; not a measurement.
{"formula": "CdAs2O6", "space_group": "P-31m", "property": "phonon spectrum", "method": {"name": "harmonic phonons by finite displacements in r²SCAN", "program": "The DFT code for the forces and phonopy 4.13 for the interpolation, with our own scripts for the force constants and sums", "known_error": "In our tests of r²SCAN on insulators without moments, the highest optical frequency at Γ, without any longitudinal shift, was typically 1.3% from the measured one (91 crystals) and the entropy at 298 K 1.2% (62), with nine in ten within about 6 and 4%, but one soft polar mode was 30% too low."}, "notes": ["The force constants are from frozen waves at 8 distinct wavevectors, on a superlattice that is at least 13 Å across.", "The LO–TO splitting is from Born charges and ε∞ found by perturbation theory with r²SCAN.", "The optical frequencies at Γ are without the shift of the longitudinal modes.", "The sums over the modes are given whether or not the crystal survives to each temperature, and leave out anharmonicity and thermal expansion.", "An instability between the calculated wavevectors could be missed, as could a weak one to a uniform strain.", "The Debye temperature is that of a Debye spectrum with the same mean frequency, and can lie far from the usual one, which rests on the sound waves.", "The dispersion's lines are in the reciprocal axes of the conventional cell, and run from Γ up to the wave that doubles the primitive cell. A point with * is interpolated, which is least sure for the lowest branches, and can make a real mode imaginary. At ζ = 0 the longitudinal modes have their shift for that direction.", "The remaining notes are on the crystal's structure and ground state.", "The gap in r²SCAN is typically 20 to 30% too narrow, by our tests."], "values": {"has_imaginary_modes": false, "highest_frequency_cm-1": 777, "optical_frequencies_at_gamma_cm-1": [134, 134, 144, 201, 281, 281, 348, 358, 358, 397, 410, 410, 526, 526, 534, 534, 610, 610, 638, 653, 704, 746, 753, 753], "highest_longitudinal_frequency_at_gamma_cm-1": 773, "frequencies_at_zone_boundary_cm-1": {"A": [75, 75, 106, 106, 136, 173, 206, 263, 263, 352, 368, 368, 386, 410, 410, 517, 517, 540, 540, 591, 591, 646, 699, 743, 760, 760, 777], "L": [77, 110, 114, 127, 164, 188, 268, 271, 282, 320, 327, 333, 349, 437, 455, 518, 519, 585, 608, 616, 642, 656, 658, 696, 739, 750, 772], "M": [95, 101, 113, 126, 152, 165, 277, 279, 283, 313, 325, 346, 354, 427, 440, 515, 525, 577, 610, 613, 630, 645, 691, 731, 744, 750, 761]}, "dispersion_cm-1": {"(ζ, 0, 0)": {"ζ = 0": [0, 0, 0, 134, 144, 146, 201, 281, 281, 348, 358, 397, 409, 410, 410, 526, 526, 534, 610, 610, 638, 653, 704, 737, 746, 753, 753], "ζ = 1/4*": [53, 77, 115, 129, 139, 172, 196, 280, 286, 326, 361, 370, 382, 418, 428, 521, 524, 566, 597, 624, 633, 640, 702, 731, 745, 755, 757], "ζ = 1/2": [95, 101, 113, 126, 152, 165, 277, 279, 283, 313, 325, 346, 354, 427, 440, 515, 525, 577, 610, 613, 630, 645, 691, 731, 744, 750, 761]}, "(ζ, ζ, 0)": {"ζ = 0": [0, 0, 0, 134, 144, 146, 201, 281, 281, 348, 358, 397, 409, 410, 410, 526, 526, 534, 610, 610, 638, 653, 704, 737, 746, 753, 753], "ζ = 1/3*": [99, 99, 131, 150, 150, 172, 256, 256, 265, 327, 327, 377, 377, 382, 454, 487, 552, 584, 584, 614, 614, 679, 704, 704, 744, 744, 769], "ζ = 1/2": [95, 101, 113, 126, 152, 165, 277, 279, 283, 313, 325, 346, 354, 427, 440, 515, 525, 577, 610, 613, 630, 645, 691, 731, 744, 750, 761]}, "(0, 0, ζ)": {"ζ = 0": [0, 0, 0, 134, 134, 189, 201, 281, 281, 349, 358, 358, 397, 410, 410, 526, 526, 534, 534, 610, 610, 638, 704, 746, 753, 753, 773], "ζ = 1/4*": [42, 42, 88, 124, 124, 184, 203, 271, 271, 349, 364, 364, 393, 410, 410, 519, 519, 540, 540, 599, 599, 641, 702, 744, 757, 757, 776], "ζ = 1/2": [75, 75, 106, 106, 136, 173, 206, 263, 263, 352, 368, 368, 386, 410, 410, 517, 517, 540, 540, 591, 591, 646, 699, 743, 760, 760, 777]}}, "density_of_states": {"bin_width_cm-1": 40, "percent_of_modes": [0, 2, 8, 8, 5, 2, 6, 4, 8, 5, 5, 2, 4, 5, 6, 9, 3, 5, 9, 4]}, "mean_frequency_cm-1": 428, "mean_frequency_by_element_cm-1": {"Cd": 122, "As": 320, "O": 515}, "debye_temperature_of_the_mean_frequency_K": 820, "widest_gap_cm-1": 18, "branch_groups": [{"branches": 9, "range_cm-1": [0, 294], "kinetic_energy_percent": {"As": 34, "O": 33, "Cd": 33}}, {"branches": 6, "range_cm-1": [311, 469], "kinetic_energy_percent": {"O": 67, "As": 32}}, {"branches": 12, "range_cm-1": [487, 777], "kinetic_energy_percent": {"O": 91}}], "zero_point_energy_meV_per_atom": 79.5, "vibrational_free_energy_meV_per_atom": {"50 K": 79, "100 K": 78, "200 K": 71, "298 K": 57, "600 K": -17, "1000 K": -170}, "vibrational_entropy_J_per_K_mol_atoms": {"50 K": 1.0, "100 K": 3.8, "200 K": 10.2, "298 K": 16.2, "600 K": 30.4, "1000 K": 42.3}, "isochoric_heat_capacity_J_per_K_mol_atoms": {"50 K": 2.4, "100 K": 6.1, "200 K": 12.8, "298 K": 17.3, "600 K": 22.4, "1000 K": 24.0}, "isochoric_specific_heat_at_298_K_J_per_g_K": 0.434, "mean_on_site_force_constant_N_per_m": {"Cd": 117, "As": 595, "O": 283}, "rms_displacement_along_one_axis_at_298_K_Å": {"Cd": 0.078, "As": 0.059, "O": 0.073}, "rms_displacement_along_one_axis_at_0_K_Å": {"Cd": 0.037, "As": 0.032, "O": 0.051}, "rms_displacement_by_axis_at_298_K_Å": {"Cd": {"c": 0.069, "perpendicular to c": 0.082}, "As": {"c": 0.067, "perpendicular to c": 0.055}, "O": {"c": 0.077, "perpendicular to c": 0.071}}}, "structure": {"cell": {"a": 4.845, "c": 4.903}, "sites": [["Cd", "1a", 0, 0, 0], ["As", "2d", "1/3", "2/3", 0.5], ["O", "6k", 0.3757, 0, 0.2915]], "relaxed_in": "r²SCAN", "starting_structure": "a measured one from the Crystallography Open Database"}, "ground_state": {"method": "r²SCAN", "program": "dft", "energy_above_hull_meV_per_atom": 0, "magnetic_order": "none"}, "notes_on_the_results": {"notes": ["The zone's boundary is listed only where a wave doubles the cell. The softest mode there has 62% of its kinetic energy on As and 38% on O, and moves the atoms mostly perpendicular to c."]}, "run_times": {"this_property": ["r²SCAN single point, 9 runs (9 atoms, 192 k-points): 7 to 26 s each on 4 vCPUs, summing to 2.9 min.", "r²SCAN single point, 45 runs: from 10 s (18 atoms, 96 k-points) to 43 s (54 atoms, 32 k-points) on 16 vCPUs (AMD EPYC), summing to 17 min.", "r²SCAN DFPT permittivity and Born charges with their ground state (9 atoms, 5×5×5 k-mesh, further k-points of its own for the field's response): 23 s on 4 vCPUs (Intel Xeon).", "phonopy, phonon spectrum and thermal properties from given force constants (9 atoms): 3 s on 4 vCPUs (Intel Xeon).", "phonopy, phonon density of states from given force constants (9 atoms): 2 s on 4 vCPUs (Intel Xeon).", "phonopy, phonon dispersion from given force constants (9 atoms): 1 s on 4 vCPUs (Intel Xeon).", "Together these used 4.7 vCPU-hours."]}}